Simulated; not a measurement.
{"material": "amorphous Si₁O₁.₄₅N₀.₃₆ on Ge", "family": "amorphous insulators on silicon, germanium and other cubic channels", "design": {"channel": "Ge", "host": "Si", "guest": null, "share": 0.1, "nitrogen": 0.2}, "what": "band alignment of amorphous Si₁O₁.₄₅N₀.₃₆ and Ge(001), as the mean of 10 stacks", "method": "A stack is periodic, with two abrupt interfaces on Ge(001), and has no native oxide, interlayer, hydrogen or fixed charge. The insulator has just enough extra anions to take the electrons of the faces' cut bonds. The insulator was melted and quenched between the faces by the learned potential PET-MAD, with every mass set to 25 u, under restraints that keep the channel whole, its back bonds free of anions, the anions apart and the film unpolarised. Then r²SCAN relaxed it for up to about eight steps at one k-point, with the channel's inner planes held, and lined up the two sides by the potentials at their atoms. The insulator's edges are medians over 6 cells of the glass alone, which PET-MAD quenched and r²SCAN relaxed. They are from PBE0 with 1/ε∞ of exact exchange, in one snapshot of PET-MAD's zero-point and 300 K vibrations. The channel's edges are HSE06's at r²SCAN's lattice, with the valence edge raised as spin–orbit coupling raises r²SCAN's. The code is our DFT code, but for the channel's lattice and spin–orbit shift and the glass's ε∞, which are VASP's. The optical permittivity is from r²SCAN in VASP.", "check_against_measurements": {"summary": "This method failed its check, against internal photoemission from one group on 12 channels and photoemission from seven groups on silicon. Between channels, a change in the insulator's conduction edge over the channel's valence edge was 0.68 eV off (root mean square), where 0.5 was allowed and predicting no change gives 0.70. A change of insulator was 0.69 eV off for electrons, against 0.64, and 0.87 for holes, against 0.92. Without silica, both were about twice as far off as predicting no change. Against internal photoemission, the conduction edges of insulators other than silica lay 0.5 eV too low on silicon, on average, and 0.5 eV too high on germanium. Barriers for holes were 0.7 eV too high on average, and Al₂O₃'s and HfO₂'s on silicon 0.9 to 2.3 eV too high. Nine of the alloy channels weren't compared, SiGe among them. The channel's gap, which the barrier for electrons subtracts, is unchecked, as are the density, the permittivity and the bonds.", "properties": {}}, "caveats": ["The potential feels no long-range field, and it sets where the ions near the interface end up, and so the interface's dipole. Melting eight pairs again in r²SCAN moved their mean barriers by up to 0.7 eV, and the standard errors leave that out.", "A stack has a gap if r²SCAN gives it over 0.3 eV at its one k-point. The others are averaged in, and the mean is unsound if they are the majority.", "By our own rule, a cell is partly crystallised if its cations' strongest Bragg peak is over half a perfect crystal's. Glassy ones have 0.15 to 0.4 of it, and some lie between.", "The hybrid's gaps of these glasses can miss those of real films by about 2 eV either way. Silica's is 9.9 eV against a measured 8.9 (Afanas'ev and Stesmans, 2000)."], "percent_of_stacks_with_a_gap": 10.0, "channel_gap_ev": 0.618, "values": {"electron_barrier_ev": null, "hole_barrier_ev": null, "insulator_gap_ev": 7.396, "density_g_cm3": 2.407, "optical_permittivity": 2.474}, "standard_errors_of_sampling": {"electron_barrier_ev": 0.174, "hole_barrier_ev": 0.153, "insulator_gap_ev": 0.195, "density_g_cm3": 0.061, "optical_permittivity": 0.042}, "standard_deviation_between_stacks_ev": 0.376, "with_the_glass_edges_from": {"r2scan": {"electron_barrier_ev": null, "hole_barrier_ev": null}, "hse06": {"electron_barrier_ev": null, "hole_barrier_ev": null}, "dielectric_dependent_pbe0_at_rest": {"electron_barrier_ev": null, "hole_barrier_ev": null}}, "partly_crystallised_but_counted_with_the_rest": {"stacks": "0 of 10", "cells_of_the_glass": "0 of 6"}, "definitions": "The barrier for holes is the channel's valence edge less the insulator's, and that for electrons is the insulator's conduction edge less the channel's. By our own rule, the glass's valence edge passes over one filled level for every 20 anions, which in oxides usually puts it 0.2 to 0.7 eV under the highest, and with nitrogen can put it further. Its conduction edge passes over up to as many empty levels that are spread over fewer than ten atoms.", "notes_on_the_results": {"why_null": "Most of this design's stacks have no gap, so charge can cross their interfaces and pin the line-up. The mean barriers are left null, as are those of each stack with no gap."}, "run_times": ["r²SCAN and HSE06 on the channel's crystal in our DFT code (8 atoms): 44 s on 16 vCPUs (Intel Xeon).", "melt, quench and vibrations of the glass with PET-MAD, 6 runs (121 atoms): 1,526 to 1,768 s each on 4 vCPUs (Intel Xeon).", "r²SCAN relaxation of the glass in our DFT code, 6 runs (121 atoms): 119 to 493 s each on 16 vCPUs (AMD EPYC, Intel Xeon).", "levels of the glass in our DFT code, once with HSE06 and twice with dielectric-dependent PBE0, 6 runs (121 atoms): 172 to 542 s each on 16 vCPUs (AMD EPYC, Intel Xeon).", "melt and quench of the insulator on the channel with PET-MAD, 10 runs (249 atoms): 1,104 to 3,005 s each on 16 vCPUs (AMD EPYC, Intel Xeon).", "r²SCAN relaxation of the stack in our DFT code, 10 runs (249 atoms): 272 to 632 s each on 16 vCPUs (AMD EPYC, Intel Xeon)."]}